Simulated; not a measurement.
{"formula": "Ba8AuSn2", "space_group": "C2/m", "property": "electric field gradients and quadrupole couplings", "method": {"name": "r²SCAN", "program": "dft", "known_error": "In our tests on 74 crystals, none a known magnet or with a U, 83 quadrupole couplings lay typically 10% from the measured ones, but small ones can be far off, and in four salts with nearly degenerate d orbitals Fe's Mössbauer splittings were mostly 1.6 to 3 times too large."}, "notes": ["The gradients are for atoms at rest. Vzz is the tensor's principal value of largest size. A coupling is the size of eQVzz/h, for the isotope's tabulated quadrupole moment Q (Stone, IAEA, INDC(NDS)-0833, 2021). A site's number counts its element's sites in the structure's order. The gradients are calculated with harder PAW data than usual, which can change the gradients at elements other than Au by about a tenth.", "Spin–orbit coupling is left out, which can move the gradients at and beside Au and Sn. In our tests it moved some heavy elements' by next to nothing, and Bi's in Bi₂Se₃ by over half.", "The remaining notes are on the crystal's structure and ground state.", "r²SCAN can give a metal moments that are too large, or that the real one lacks, and can choose the wrong order."], "caution": "Some of these results are doubtful; see the notes after them.", "structure": {"cell": {"a": 21.782, "b": 5.81, "c": 8.062, "beta": 103.86}, "sites": [["Ba", "4i", 0.0912, 0, 0.4361], ["Ba", "4i", 0.1567, 0, 0.9592], ["Ba", "4i", 0.2884, 0, 0.6957], ["Ba", "4i", 0.4694, 0, 0.199], ["Au", "2a", 0, 0, 0], ["Sn", "4i", 0.3101, 0, 0.2756]], "relaxed_in": "r²SCAN", "starting_structure": "a calculated one from the Alexandria database"}, "values": {"sites": {"Ba1": {"Vzz_1e21_V_per_m2": -6.58, "asymmetry": 0.8, "isotope": "137Ba", "quadrupole_coupling_size_MHz": 37.6, "highest_NQR_line_MHz": 20.7}, "Ba2": {"Vzz_1e21_V_per_m2": -5.0, "asymmetry": 0.51, "isotope": "137Ba", "quadrupole_coupling_size_MHz": 28.5, "highest_NQR_line_MHz": 14.9}, "Ba3": {"Vzz_1e21_V_per_m2": 2.88, "asymmetry": 0.13, "isotope": "137Ba", "quadrupole_coupling_size_MHz": 16.4, "highest_NQR_line_MHz": 8.23}, "Ba4": {"Vzz_1e21_V_per_m2": null}, "Sn": {"Vzz_1e21_V_per_m2": -5.67, "asymmetry": 0.92}}}, "ground_state": {"method": "r²SCAN", "program": "dft", "energy_above_hull_meV_per_atom": 55, "magnetic_order": "ferromagnetic", "kind_of_order_is_decided_in_this_method": false}, "notes_on_the_results": {"notes": ["In 10²¹ V/m², Vzz comes out as +5.12 (asymmetry 0.33) at Ba4. That isn't given as a value, since it changes much with the k-points.", "At Au, a coarser mesh of k-points changes the gradient by 8%.", "At Ba1, Ba2, Ba3 and Sn, a coarser mesh of k-points may change the gradient by up to a quarter, or by 0.04 × 10²¹ V/m² where it is small.", "The gradients are those of the magnetic state, whose order, uneven filling of the orbitals or slight distortion can give a site a gradient or an asymmetry that the structure's symmetry forbids. Where it makes a site's atoms differ, the largest is given. Vzz runs from −5.00 to −4.31 at Ba2, from +2.75 to +2.88 at Ba3 and from −3.87 to +5.12 at Ba4. An NQR line leaves out the hyperfine field of that order, which would split it.", "Where the asymmetry is near 1, Vzz's sign and axis say little.", "The remaining notes are on the crystal's structure and ground state.", "The magnetic order is undecided, since a rougher run with opposed spins, which are slight within the atomic spheres, ended near or below parallel spins and wasn't followed up.", "A distortion to a lower symmetry shifts atoms by up to 0.05 Å, which is averaged out in the structure that is given."]}, "run_times": {"this_property": ["r²SCAN single point with electric field gradients, 2 runs (11 atoms, spin-polarised, 800 eV cutoff): 13 min (200 k-points) and 58 min (405 k-points) on 32 vCPUs.", "r²SCAN single point with electric field gradients, with its SCF unconverged, 2 runs (11 atoms, 200 k-points, spin-polarised, 800 eV cutoff): 20 to 38 min each on 16 vCPUs (AMD EPYC).", "r²SCAN single point (11 atoms, 200 k-points, spin-polarised): 17 min on 16 vCPUs (AMD EPYC).", "Together these used 58 vCPU-hours."]}}